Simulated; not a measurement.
{"formula": "Sr4Sn3O10", "space_group": "I4/mmm", "property": "refractive index and optical absorption", "method": {"name": "r²SCAN by independent particles, moved to HSE06's gap, without excitons, local fields, phonons or spin–orbit coupling", "program": "dft", "known_error": "In our tests on 54 crystals with direct gaps over 1.2 eV, it missed the refractive index measured below the gap by 3% on average, while Abbe numbers were about a quarter too high, and absorption near the edge was often only half the measured."}, "notes": ["The onsets share the error of HSE06's gap. In our tests on 31 oxides and halides of Zn, Cd, Ga, In, Ge, Sn or Sb, HSE06's gap was nearly always narrower than the measured one, by 0.55 eV on average.", "The remaining notes are on the crystal's structure and ground state.", "The gap in r²SCAN is typically 20 to 30% too narrow, by our tests."], "values": {"refractive_index_at_long_wavelengths": 1.88, "electronic_permittivity": 3.53, "refractive_index_at_589_nm": 1.91, "refractive_index_at_589_nm_by_polarisation": {"across c": 1.91, "along c": 1.92}, "birefringence_at_long_wavelengths": 0.012, "birefringence_at_589_nm": 0.012, "abbe_number": 38, "onset_of_direct_absorption_at_1_per_μm_eV": 4.32, "onset_above_band_gap_eV": 0.71, "onset_of_direct_absorption_at_10_per_μm_eV": 5.8, "direct_absorption_at_589_nm_per_μm": 0, "efficiency_of_an_ideal_solar_cell_0.5_μm_thick_by_direct_absorption_percent": 0.0}, "structure": {"cell": {"a": 4.063, "c": 28.777}, "sites": [["Sr", "4e", 0, 0, 0.2963], ["Sr", "4e", 0, 0, 0.4304], ["Sn", "2a", 0, 0, 0], ["Sn", "4e", 0, 0, 0.1416], ["O", "4c", 0, 0.5, 0], ["O", "4e", 0, 0, 0.0706], ["O", "4e", 0, 0, 0.2127], ["O", "8g", 0, 0.5, 0.14]], "relaxed_in": "r²SCAN", "starting_structure": "a calculated one from the Open Quantum Materials Database"}, "ground_state": {"method": "r²SCAN", "program": "dft", "energy_above_hull_meV_per_atom": 20, "magnetic_order": "none"}, "notes_on_the_results": {"notes": ["Every transition is moved up by 0.93 eV, which makes the least direct gap 4.10 eV, as in HSE06. The band gap in HSE06 is 3.61 eV, and without phonons nothing is absorbed between the two.", "The transition across r²SCAN's least direct gap, at Γ, is allowed: its Kane energy 2|p|²/m is 1.3 eV, as a mean over polarisations (2.0 across c and 0.00 along c). That is summed over the 2 transitions within about 0.03 eV of the lowest.", "Some polarisation reaches 1 per μm at 4.17 eV, and at 4.37 eV all of them do, a spread of 0.20 eV. By axis, it is first reached at 4.17 eV across c and 4.37 eV along c.", "Up to 11 eV, the mean ε₂, smoothed, has a peak of 4.7 at 9.3 eV."]}, "run_times": {"this_property": ["HSE06 single point with band energies (17 atoms, 49 k-points, bands at 1 k-point): 67 s on 16 vCPUs (Intel Xeon).", "r²SCAN single point with independent-particle optics, 2 runs (17 atoms, 81 k-points): 11 s (1 k-point for the optics, 48 empty bands) and 1.9 min (72 empty bands) on 4 vCPUs (AMD EPYC).", "Together these used 26 vCPU-minutes."]}}